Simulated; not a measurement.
{"formula": "Li2Sr6Cr2ON8", "space_group": "P-1", "property": "electric field gradients and quadrupole couplings", "method": {"name": "r²SCAN", "program": "dft", "known_error": "In our tests on 74 crystals, 83 quadrupole couplings of various elements lay typically 10% from the measured ones, and within 25% four times in five, though small ones can be far off."}, "notes": ["The gradients are for atoms at rest. Vzz is the tensor's principal value of largest size. A coupling is the size of eQVzz/h, for the isotope's tabulated quadrupole moment Q (Stone, IAEA, INDC(NDS)-0833, 2021). A site's number counts its element's sites in the structure's order.", "The remaining notes are on the crystal's structure and ground state.", "The gap in r²SCAN is typically 20 to 30% too narrow, by our tests."], "caution": "Some of these results are doubtful; see the notes after them.", "structure": {"cell": {"a": 6.146, "b": 6.823, "c": 7.523, "alpha": 82.3, "beta": 75.16, "gamma": 70.02}, "sites": [["Li", "2i", 0.2746, 0.9906, 0.0912], ["Sr", "2i", 0.2008, 0.6886, 0.4665], ["Sr", "2i", 0.206, 0.6357, 0.929], ["Sr", "2i", 0.299, 0.1197, 0.6986], ["Cr", "2i", 0.2878, 0.2875, 0.2505], ["O", "1a", 0, 0, 0], ["N", "2i", 0.0348, 0.5096, 0.2656], ["N", "2i", 0.214, 0.0696, 0.3562], ["N", "2i", 0.4217, 0.2444, 0.0208], ["N", "2i", 0.4859, 0.3191, 0.3647]], "relaxed_in": "r²SCAN", "starting_structure": "a measured one from the Crystallography Open Database"}, "values": {"sites": {"Li": {"Vzz_1e21_V_per_m2": 0.21, "asymmetry": 0.49, "isotope": "7Li", "quadrupole_coupling_size_MHz": 0.208, "highest_NQR_line_MHz": 0.108}, "Sr1": {"Vzz_1e21_V_per_m2": 9.41, "asymmetry": 0.7, "isotope": "87Sr", "quadrupole_coupling_size_MHz": 69.4, "highest_NQR_line_MHz": 11.1}, "Sr2": {"Vzz_1e21_V_per_m2": 7.14, "asymmetry": 0.64, "isotope": "87Sr", "quadrupole_coupling_size_MHz": 52.7, "highest_NQR_line_MHz": 8.48}, "Sr3": {"Vzz_1e21_V_per_m2": 6.15, "asymmetry": 0.85, "isotope": "87Sr", "quadrupole_coupling_size_MHz": 45.4, "highest_NQR_line_MHz": 7.11}, "Cr": {"Vzz_1e21_V_per_m2": 1.07, "asymmetry": 0.6, "isotope": "53Cr", "quadrupole_coupling_size_MHz": 3.88, "highest_NQR_line_MHz": 2.05}, "O": {"Vzz_1e21_V_per_m2": -2.85, "asymmetry": 0.95, "isotope": "17O", "quadrupole_coupling_size_MHz": 1.77, "highest_NQR_line_MHz": 0.471}, "N1": {"Vzz_1e21_V_per_m2": 0.67, "asymmetry": 0.94, "Vzz_axis": "at 90° to its shortest bond (to Cr)", "isotope": "14N", "quadrupole_coupling_size_MHz": 0.329, "highest_NQR_line_MHz": 0.324}, "N2": {"Vzz_1e21_V_per_m2": 0.65, "asymmetry": 0.7, "Vzz_axis": "at 86° to its shortest bond (to Cr)", "isotope": "14N", "quadrupole_coupling_size_MHz": 0.322, "highest_NQR_line_MHz": 0.298}, "N3": {"Vzz_1e21_V_per_m2": -0.86, "asymmetry": 0.81, "Vzz_axis": "at 47° to its shortest bond (to Cr)", "isotope": "14N", "quadrupole_coupling_size_MHz": 0.425, "highest_NQR_line_MHz": 0.406}, "N4": {"Vzz_1e21_V_per_m2": -0.56, "asymmetry": 0.73, "Vzz_axis": "along a", "isotope": "14N", "quadrupole_coupling_size_MHz": 0.278, "highest_NQR_line_MHz": 0.259}}}, "ground_state": {"method": "r²SCAN", "program": "dft", "energy_above_hull_meV_per_atom": 0, "magnetic_order": "none"}, "notes_on_the_results": {"notes": ["By Löwdin's projections, N1's p orbital along the axis of Vzz holds 1.37 electrons, and the two across it 1.36 each on average; N2's p orbital along the axis of Vzz holds 1.38 electrons, and the two across it 1.38 each on average; N3's p orbital along the axis of Vzz holds 1.41 electrons, and the two across it 1.39 each on average. These counts move charge from anions to cations, so they compare only between sites with like neighbours, and to about 0.03 electron. In our tests an imbalance of under 0.2 electron followed the gradient poorly.", "Where the asymmetry is near 1, Vzz's sign and axis say little."]}, "run_times": {"this_property": ["r²SCAN single point with electric field gradients (19 atoms, 144 k-points): 19 s on 16 vCPUs (Intel Xeon).", "r²SCAN single point (19 atoms, 144 k-points): 20 s on 16 vCPUs (AMD EPYC).", "Together these used 10 vCPU-minutes."]}}